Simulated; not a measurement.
{"formula": "NaPO3NH3", "space_group": "P6_3", "property": "point defect", "of": {"defect": "interstitial H"}, "method": {"name": "HSE06 supercell at one k-point, with the atoms held where r²SCAN left them after a search in PBEsol, and corrected for its size", "program": "VASP 6.6.1, with our DFT code for the band gap and the permittivities, and pydefect 0.10.1 for the correction", "known_error": "Hydrogen's levels were 0.09 eV from measured ones on average in eight semiconductors, though in wide gaps it came out deep where a shallow state is also seen."}, "notes": ["At a charge of −1 this H may instead take a proton from one of the host's N–H bonds and form H₂, as it did in several other hosts in our runs in r²SCAN. The search can miss that form, and it may well be the lower one here. The energy at −1 would then be too high, and so would the level at which that charge sets in, perhaps by about 5% of the band gap.", "Charges from +1 to −1 were calculated, in a supercell of 108 atoms whose images lie 9.9 Å apart. There, at one mean-value k-point, away from Γ, VASP relaxed eleven defect structures with PBEsol, and then, with r²SCAN, the best at each charge that the defect held. A relaxation stops, often at its first step in the second functional, once it is predicted to gain under 4 meV more in the first or 8 meV in the second, and that gain is counted. One that runs out of steps may have up to 50 meV left. The size correction (after Kumagai and Oba) uses a static permittivity of 4.4 to 5.6 by axis.", "Only its likeliest places were calculated, so a lower one may have been missed. Only the nearest neighbours are listed, so longer bonds may be left out.", "The remaining notes are on the crystal's structure and ground state.", "The gap in r²SCAN is typically 20 to 30% too narrow, by our tests."], "caution": "Some of these results are doubtful; see the notes after them.", "values": {"host_band_gap_eV": 7.06, "stable_charges": [1, -1], "transition_levels": [{"charges": "+1/-1", "above_valence_band_eV": 4.22, "below_conduction_band_eV": 2.84}]}, "structure": {"cell": {"a": 5.743, "c": 5.995}, "sites": [["Na", "2a", 0, 0, 0], ["P", "2b", "1/3", "2/3", 0.1901], ["O", "6c", 0.1495, 0.3739, 0.2485], ["N", "2b", "1/3", "2/3", 0.8923], ["H", "6c", 0.1549, 0.6473, 0.8314]], "relaxed_in": "r²SCAN", "starting_structure": "a calculated one from the Materials Project"}, "ground_state": {"method": "r²SCAN", "program": "our DFT code", "energy_above_hull_meV_per_atom": 0, "magnetic_order": "none"}, "notes_on_the_results": {"notes": ["VASP then ran HSE06 on three of the defect's structures and on the perfect cell, with the atoms held. Those are the states that were stable in r²SCAN or might become so, and the hybrid hasn't tested any other charge. The valence-band top is the perfect cell's highest level, moved by r²SCAN's step from its k-point to the true top, and the gap of 7.1 eV is HSE06's by our DFT code.", "As the Fermi level rises through the gap, the defect's charge goes from +1 to −1. (+1/−1) lies 4.22 eV above the valence-band top and 2.84 eV below the conduction-band bottom. It takes more than one electron at once (negative U), and there the charge 0 lies 0.93 eV higher.", "Counting from the valence-band top, the study from r²SCAN's energies, in the same gap, has (+1/−1) at 4.10 eV.", "At a charge of +1, it has 1 O at 1.04 Å. At a charge of −1, it has 1 P at 1.42 Å.", "HSE06 often makes so wide a gap too narrow, by a few tenths of an eV or, in the widest, by over 2 eV, so levels may lie further from one edge or both than is given, and one just inside the true gap may be missed."]}, "run_times": {"this_property": ["Our DFT code, r²SCAN single point (18 atoms, 4×4×4 k-mesh): 7 s on 4 vCPUs (AMD EPYC).", "Our DFT code, HSE06 single point (18 atoms, 4×4×4 k-mesh): 22 s on 16 vCPUs (AMD EPYC).", "Our DFT code, r²SCAN single point with band energies (18 atoms, 5×5×5 k-mesh, bands at 4 k-points): 12 s on 4 vCPUs (AMD EPYC).", "Our DFT code, r²SCAN DFPT Γ-point phonons, permittivity and Born charges with their ground state (18 atoms, 4×4×4 k-mesh, further k-points of its own for the field's response): 21 s on 16 vCPUs (AMD EPYC).", "pydefect, finite-size charge corrections, 13 runs: 2 to 3 s each on 4 vCPUs, summing to 32 s.", "Its runs, timed or not, include those on the perfect crystal, and the semilocal search for the defect's structures."]}}